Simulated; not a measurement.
{"formula": "Ra2P7I", "space_group": "P2_1/m", "property": "electric field gradients and quadrupole couplings", "method": {"name": "r²SCAN+rVV10", "program": "dft", "known_error": "In our tests on 74 crystals, 83 quadrupole couplings of various elements lay typically 10% from the measured ones, and within 25% four times in five, though small ones can be far off."}, "notes": ["The gradients are for atoms at rest. Vzz is the tensor's principal value of largest size. A coupling is the size of eQVzz/h, for the isotope's tabulated quadrupole moment Q (Stone, IAEA, INDC(NDS)-0833, 2021). A site's number counts its element's sites in the structure's order.", "Spin–orbit coupling is left out, which can move the gradients at and beside I. In our tests it moved some heavy elements' by next to nothing, and Bi's in Bi₂Se₃ by over half.", "We haven't compared a gradient at Ra1 and Ra2 with measurement, so the known error doesn't cover it.", "The remaining notes are on the crystal's structure and ground state.", "Nearly all the compounds of Ra from which the hull is built are copies of like elements' compounds, so a missing competing phase is likelier than usual.", "The gap in r²SCAN+rVV10 is typically 20 to 30% too narrow, by our tests."], "caution": "Some of these results are doubtful; see the notes after them.", "structure": {"cell": {"a": 6.49, "b": 7.051, "c": 12.312, "beta": 96.19}, "sites": [["Ra", "2e", 0.0746, 0.25, 0.3633], ["Ra", "2e", 0.2992, 0.25, 0.9519], ["P", "2e", 0.5039, 0.25, 0.5543], ["P", "2e", 0.8332, 0.25, 0.7748], ["P", "2e", 0.834, 0.25, 0.597], ["P", "4f", 0.3677, 0.5091, 0.2011], ["P", "4f", 0.3703, 0.0845, 0.6852], ["I", "2e", 0.8391, 0.25, 0.0879]], "relaxed_in": "r²SCAN+rVV10", "starting_structure": "a guess, made by putting other elements into another crystal's structure, with its cell estimated from like compounds, by learned potentials and a fit to DFT's volumes"}, "values": {"sites": {"Ra1": {"Vzz_1e21_V_per_m2": 7.54, "asymmetry": 0.27}, "Ra2": {"Vzz_1e21_V_per_m2": -9.32, "asymmetry": 0.36}, "P1": {"Vzz_1e21_V_per_m2": -8.36, "asymmetry": 0.41}, "P2": {"Vzz_1e21_V_per_m2": -9.36, "asymmetry": 0.08}, "P3": {"Vzz_1e21_V_per_m2": 10.7, "asymmetry": 0.89}, "P4": {"Vzz_1e21_V_per_m2": 10.2, "asymmetry": 0.92}, "P5": {"Vzz_1e21_V_per_m2": -7.17, "asymmetry": 0.75}, "I": {"Vzz_1e21_V_per_m2": -5.93, "asymmetry": 0.39, "Vzz_axis": "at 39° to its shortest bond (to Ra)", "isotope": "127I", "quadrupole_coupling_size_MHz": 98.6, "highest_NQR_line_MHz": 28.8}}}, "ground_state": {"method": "r²SCAN+rVV10", "program": "dft", "energy_above_hull_meV_per_atom": 0, "magnetic_order": "none"}, "notes_on_the_results": {"notes": ["By Löwdin's projections, I's p orbital along the axis of Vzz holds 1.78 electrons, and the two across it 1.74 each on average. These counts move charge from anions to cations, so they compare only between sites with like neighbours, and to about 0.03 electron. In our tests an imbalance of under 0.2 electron followed the gradient poorly.", "Where the asymmetry is near 1, Vzz's sign and axis say little.", "The remaining notes are on the crystal's structure and ground state.", "The crystal's relaxation moved far from the starting structure."]}, "run_times": {"this_property": ["r²SCAN+rVV10 single point with electric field gradients (20 atoms, 72 k-points): 17 s on 16 vCPUs (AMD EPYC).", "r²SCAN+rVV10 single point (20 atoms, 72 k-points): 45 s on 16 vCPUs (Intel Xeon).", "Together these used 17 vCPU-minutes."]}}